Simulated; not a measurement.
{"formula": "Pb2Ge(SeO3)4", "space_group": "P2_1/c", "property": "refractive index and optical absorption", "method": {"name": "r²SCAN by independent particles, moved to HSE06's gap, without excitons, local fields, phonons or spin–orbit coupling", "program": "dft", "known_error": "In our tests on 54 crystals with direct gaps over 1.2 eV, it missed the refractive index measured below the gap by 3% on average, while Abbe numbers were about a quarter too high, and absorption near the edge was often only half the measured."}, "notes": ["If p, d or f levels of Pb form a band edge, spin–orbit coupling mixes them, which can brighten a weak or forbidden transition, though not one that parity forbids, and can shrink the spread between polarisations.", "The onsets share the error of HSE06's gap. In our tests on 56 compounds of Tl, Pb or Bi, HSE06 without spin–orbit coupling missed the measured gap by 0.5 eV on average, and was usually too wide.", "The remaining notes are on the crystal's structure and ground state.", "The gap in r²SCAN is typically 20 to 30% too narrow, by our tests.", "With spin–orbit coupling a gap in r²SCAN is usually too narrow, so it needn't be nearer the real one than the gap without."], "caution": "Some of these results are doubtful; see the notes after them.", "structure": {"cell": {"a": 9.014, "b": 6.69, "c": 9.313, "beta": 96.36}, "sites": [["Pb", "4e", 0.4618, 0.2372, 0.0966], ["Ge", "2a", 0, 0, 0], ["Se", "4e", 0.1586, 0.1888, 0.2949], ["Se", "4e", 0.2389, 0.6894, 0.1317], ["O", "4e", 0.0338, 0.1176, 0.8236], ["O", "4e", 0.127, 0.1921, 0.1069], ["O", "4e", 0.1685, 0.6669, 0.4841], ["O", "4e", 0.3229, 0.1916, 0.813], ["O", "4e", 0.3475, 0.6373, 0.7246], ["O", "4e", 0.3711, 0.5624, 0.0487]], "relaxed_in": "r²SCAN", "starting_structure": "a calculated one from the Materials Project"}, "values": {"refractive_index_at_long_wavelengths": 2.01, "electronic_permittivity": 4.03, "refractive_index_at_589_nm": 2.06, "refractive_index_at_589_nm_by_polarisation": {"along b": 2.03, "at 32° from c": 2.04, "at 39° from a": 2.09}, "birefringence_at_long_wavelengths": 0.057, "birefringence_at_589_nm": 0.057, "abbe_number": 30, "onset_of_direct_absorption_at_1_per_μm_eV": 4.89, "onset_above_band_gap_eV": 0.2, "onset_of_direct_absorption_at_10_per_μm_eV": 5.18, "direct_absorption_at_589_nm_per_μm": 0, "efficiency_of_an_ideal_solar_cell_0.5_μm_thick_by_direct_absorption_percent": 0.0}, "ground_state": {"method": "r²SCAN", "program": "dft", "energy_above_hull_meV_per_atom": 0, "magnetic_order": "none"}, "notes_on_the_results": {"notes": ["Every transition is moved up by 0.82 eV, which makes the least direct gap 4.85 eV, as in HSE06. The band gap in HSE06 is 4.69 eV, and without phonons nothing is absorbed between the two.", "The transition across r²SCAN's least direct gap, at Γ, is weak: its Kane energy 2|p|²/m is 0.94 eV, as a mean over polarisations. The first transition at that point whose mean Kane energy is 1 eV or more lies 0.38 eV higher.", "Some polarisation reaches 1 per μm at 4.85 eV, and at 5.04 eV all of them do, a spread of 0.19 eV. The first polarisation lies along b and the last at 46° from a, 90° apart.", "Up to 12 eV, the mean ε₂, smoothed by 0.1 eV, has a peak of 5.9 at 7.3 eV.", "Spin–orbit coupling, which is left out, narrows the least direct gap by 0.28 eV, and may move the onsets by as much.", "The remaining notes are on the crystal's structure and ground state.", "The ground state's band edges weren't searched for again with spin–orbit coupling, so its gap with that may be too wide."]}, "run_times": {"this_property": ["HSE06 single point with band energies (38 atoms, 12 k-points, bands at 6 k-points): 41 s on 16 vCPUs (AMD EPYC).", "r²SCAN single point with independent-particle optics (38 atoms, 32 k-points, 16-point k-mesh for the optics, 295 bands, k·p interpolation between the k-points): 54 s on 16 vCPUs (AMD EPYC).", "r²SCAN single point with independent-particle optics (38 atoms, 32 k-points, 1 k-point for the optics, 67 empty bands): 23 s on 16 vCPUs (AMD EPYC).", "Together these used 31 vCPU-minutes."]}}